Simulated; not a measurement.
{"formula": "Fe2Ti2O7", "space_group": "C2/m", "property": "magnetic ground state among collinear orders", "method": {"name": "r²SCAN+U (U = 2.5 eV on Fe and 1.4 eV on Ti)", "program": "dft", "known_error": "On oxides and halides with a U in our tests, it told rightly whether a magnet has a net moment or is an antiferromagnet in 158 of 184, missed measured ordered moments by 0.3 μB on average, and gave an order to 10 of 11 that really have none. Its competing phases and elements may have used one too. Put on one zero, their energies agreed within 0.13 meV per atom in nine of ten, but about one magnetic run in fifty ended in another state."}, "notes": ["The moments are spins alone, and a site's is that within a sphere whose radius is about 0.4 of its atom's shortest bond.", "In our tests on oxides, the gap in r²SCAN with a U missed measured ones by 0.5 eV on average, and was about as often too wide as too narrow."], "caution": "Some of these results are doubtful; see the notes after them.", "structure": {"cell": {"a": 6.25, "b": 8.59, "c": 5.131, "beta": 100.99}, "sites": [["Fe", "4g", 0, 0.3132, 0], ["Ti", "4i", 0.2545, 0, 0.3928], ["O", "2c", 0, 0, 0.5], ["O", "4i", 0.4364, 0, 0.7383], ["O", "8j", 0.2259, 0.1796, 0.1964]], "relaxed_in": "r²SCAN+U (U = 2.5 eV on Fe and 1.4 eV on Ti)", "starting_structure": "a calculated one from the Alexandria database"}, "values": {"magnetic_order": "antiferromagnetic", "kind_of_order_is_decided_in_this_method": true, "net_moment_μB_per_formula_unit": 0.0, "site_moments_μB": {"Fe": [3.94, -3.94]}, "list_of_orders": [{"order": "the ground state's order (spins opposed in all of the Fe–Fe pairs at 3.20 Å, all at 3.31 Å and none at 5.15 Å)", "energy_meV_per_magnetic_atom": -48}, {"order": "spins opposed in none of the Fe–Fe pairs at 3.20 Å, all at 3.31 Å and none at 5.15 Å", "energy_meV_per_magnetic_atom": -47}, {"order": "spins opposed in all of the Fe–Fe pairs at 3.20 Å, all at 3.31 Å and all at 5.15 Å", "energy_meV_per_magnetic_atom": -47}, {"order": "spins opposed in none of the Fe–Fe pairs at 3.20 Å, all at 3.31 Å and all at 5.15 Å", "energy_meV_per_magnetic_atom": -47}, {"order": "parallel spins", "energy_meV_per_magnetic_atom": 0}]}, "ground_state": {"method": "r²SCAN+U", "program": "dft", "energy_above_hull_meV_per_atom": 91}, "notes_on_the_results": {"notes": ["By their coarse meshes of k-points, the list's energies can be several meV off.", "Spins are opposed in all of the Fe–Fe pairs at 3.21 Å and in all at 3.31 Å. The spins form alternating (110) layers, 1.9 to 3.1 Å apart.", "This is the lowest state found from 13 collinear starts. The list's distances and energies, per Fe, are from rougher runs with fewer k-points, on the structure relaxed from parallel spins. With the two compared states relaxed and with the full k-points, this state lies 49 meV per Fe below parallel spins. The list leaves out further states, from −27 up."]}}